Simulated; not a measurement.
{"formula": "Co2TaAl", "space_group": "Fm-3m", "property": "orbital make-up of the electronic states", "method": {"name": "r²SCAN, with Löwdin's projections of the states", "program": "our DFT code", "known_error": "In our tests on 61 crystals, our DFT code and VASP agreed within 0.05 eV on a centre and 1 point on a share nine times in ten, but another choice of orbitals often changes a share by 10 to 60% of itself, and typically moves a centre by 0.1 eV, or by 0.3 for an early metal's d and 0.7 for a metal's p."}, "notes": ["Our DFT code projects the states on free atoms' orbitals, made orthogonal by Löwdin's method, and our own script averages over energy, so counts and shares are approximate.", "A shell's centre is the mean energy of the middle 80% of its filled states, over all its element's atoms, and its marks are the means around their 10% and 90% points. Its count includes its share of the bonds, so a formally empty shell has one too.", "Energies are from the Fermi level, and states are counted down to −12 eV, or −17 for Ta 5d and Al 3p. A shell may have gaps between its marks, so its centre is a mean and needn't be a level. Weight in a distant band can pull a mark far out, and the centre too.", "Densities of states are of both spins, and are converged to about 5%, except beside narrow peaks and in dips. Those at the Fermi level are averaged over about 0.1 eV, so beside a steep edge they take in its tail.", "The rest of the states lies in shells that aren't named, such as most elements' outer s, or in no orbital, as between the atoms. Most metals' empty p shells aren't projected on, so their neighbours' counts and shares take in part of that weight.", "These states are calculated without spin–orbit coupling, which would split Ta 5d.", "The remaining notes are on the crystal's structure and ground state.", "r²SCAN can give a metal moments that are too large, or that the real one lacks, and can choose the wrong order."], "values": {"filled_shells": {"Co 3d": {"electrons_per_atom": 7.9, "centre_eV": -2.35, "lower_mark_eV": -4.1, "upper_mark_eV": -1.0}, "Ta 5d": {"electrons_per_atom": 4.1, "centre_eV": -3.14, "lower_mark_eV": -5.7, "upper_mark_eV": -1.0}, "Al 3p": {"electrons_per_atom": 2.6, "centre_eV": -3.66, "lower_mark_eV": -6.5, "upper_mark_eV": -1.0}}, "states_at_the_fermi_level_per_eV_per_atom": 0.19, "mean_states_per_eV_per_atom_in_ranges_from_the_fermi_level": {"−1.5 to 0 eV": 0.92, "−0.3 to 0 eV": 0.29, "0 to 0.3 eV": 0.15, "0 to 1.5 eV": 0.45}, "shares_at_the_fermi_level_percent": {"Ta 5d": 40, "Co 3d": 39, "Al 3p": 14, "the rest": 8}, "states_at_the_fermi_level_per_eV_per_atom_of_its_element": {"Co 3d": 0.15, "Ta 5d": 0.31, "Al 3p": 0.11}}, "structure": {"cell": {"a": 5.921}, "sites": [["Co", "8c", 0.25, 0.25, 0.25], ["Ta", "4a", 0, 0, 0], ["Al", "4b", 0.5, 0.5, 0.5]], "relaxed_in": "r²SCAN", "starting_structure": "a calculated one from the Materials Project"}, "ground_state": {"method": "r²SCAN", "program": "our DFT code", "energy_above_hull_meV_per_atom": 0, "magnetic_order": "ferromagnetic"}, "notes_on_the_results": {"notes": ["Within 1.5 eV of the Fermi level the density of states, per eV and atom and averaged over about 0.1 eV, is highest (1.95) at −1.05 eV. It stays above half of that from −1.48 to −0.83 eV. Within 1.5 eV of the Fermi level it is lowest (0.11) at +0.45 eV."]}, "run_times": {"this_property": ["Our DFT code, r²SCAN single point with density of states (4 atoms, 10×10×10 k-mesh, 19×19×19 k-mesh for the density of states, spin-polarised): 16 s on 4 vCPUs (AMD EPYC)."]}}